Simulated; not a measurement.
{"formula": "Mn5TiO12", "space_group": "C2/m", "property": "band gap", "method": {"name": "HSE06, without phonons or spin–orbit coupling", "program": "dft", "known_error": "In our tests on 44 magnetic insulators of 3d metals, HSE06 missed the measured gap, mostly an edge of absorption, by 0.7 eV on average, and was usually too wide."}, "notes": ["Whether the gap is direct is left open, since the calculated cell is nearly 3 copies of a smaller one, whose bands it folds together.", "Excitations within a partly filled d shell can absorb light far below this gap.", "The remaining notes are on the crystal's structure and ground state.", "r²SCAN+U+rVV10 can choose the wrong magnetic order, or give one to a crystal that really has none."], "values": {"band_gap_eV": 3.22, "gap_type": null, "least_direct_gap_eV": null, "sizes_of_the_largest_moments_within_atomic_spheres_μB": {"Mn": 2.72}}, "structure": {"cell": {"a": 4.995, "b": 8.651, "c": 8.984, "beta": 100.67}, "sites": [["Mn", "2a", 0, 0, 0], ["Mn", "4g", 0, 0.3332, 0], ["Mn", "4h", 0, 0.1667, 0.5], ["Ti", "2d", 0, 0.5, 0.5], ["O", "4i", 0.1945, 0, 0.6085], ["O", "4i", 0.3689, 0, 0.1065], ["O", "8j", 0.1313, 0.1667, 0.8939], ["O", "8j", 0.2069, 0.3292, 0.6085]], "relaxed_in": "r²SCAN+U+rVV10 (U = 1.7 eV on Mn and 1.4 eV on Ti)", "starting_structure": "a calculated one from the Alexandria database"}, "ground_state": {"method": "r²SCAN+U+rVV10", "program": "dft", "energy_above_hull_meV_per_atom": 104, "band_gap_eV": 2.1, "magnetic_order": "ferromagnetic"}, "run_times": {"this_property": ["HSE06 single point with band energies (18 atoms, 45 k-points, bands at 10 k-points, spin-polarised): 52 s on 16 vCPUs (AMD EPYC)."]}}